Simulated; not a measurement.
{"material": "amorphous Ni₅₀W₃₈B₁₂", "nominal_atomic_percent": {"B": 12.0, "Ni": 50.0, "W": 38.0}, "how_its_cells_were_made": "The learned potential PET-MAD-S 1.6 cooled 6 melts of about 100 atoms (starting temperature 4400 to 4500 K) at 120 K/ps, with its pressure corrected to DFT's, to 45% of their starting temperature, and then to 300 K in a few ps. VASP, in r²SCAN at one k-point, without spin, then relaxed each glass's atoms and volume at 0 K. So fast a quench leaves more disorder than a real glass has, and the composition may really crystallise or unmix.", "cell": "Number 4 of 6. One cell's values scatter about the glass's.", "atoms_in_the_cell": {"B": 12, "Ni": 50, "W": 38}, "structure": {"method": "A learned potential's quench, relaxed in r²SCAN by VASP.", "cubic_cell_side_angstrom": 10.642, "positions_angstrom": {"B": [[4.91, 7.68, 7.37], [1.73, 1.26, 2.39], [4.47, 1.69, 5.12], [9.58, 10.49, 4.13], [1.5, 6.11, 6.15], [3.7, 4.92, 3.02], [0.43, 6.16, 9.85], [4.05, 10.01, 10.35], [6.65, 9.23, 4.98], [9.16, 8.58, 1.68], [6.66, 8.39, 1.35], [3.07, 3.29, 0.2]], "Ni": [[3.6, 0.9, 3.22], [7.46, 3.49, 2.73], [7.87, 0.25, 5.35], [0.51, 2.75, 2.76], [3.84, 8.45, 1.07], [1.44, 8.75, 1.96], [5.58, 0.05, 4.24], [3.6, 5.26, 10.3], [10.01, 8.58, 3.54], [8.87, 8.64, 8.66], [8.54, 6.87, 6.96], [10.34, 10.52, 9.78], [3.14, 0.95, 9.47], [1.96, 5.83, 8.54], [6.59, 2.75, 0.33], [8.38, 4.05, 9.71], [1.28, 9.48, 6.51], [4.79, 8.5, 5.51], [10.09, 2.22, 8.69], [9.16, 6.23, 9.12], [4.14, 3.48, 4.34], [3.28, 1.8, 7.05], [6.15, 6.4, 6.1], [7.39, 5.05, 1.05], [4.32, 1.73, 0.69], [7.98, 7.37, 0.19], [5.57, 2.08, 2.64], [0.79, 2.61, 6.83], [3.5, 9.12, 3.4], [10.46, 3.6, 4.99], [2.86, 3.0, 2.3], [2.84, 7.63, 6.88], [7.05, 2.65, 8.49], [9.7, 5.66, 0.74], [1.98, 9.42, 9.84], [0.41, 6.68, 2.44], [10.32, 0.77, 5.85], [7.45, 4.86, 7.62], [7.77, 7.58, 4.85], [1.94, 7.01, 0.26], [8.46, 1.48, 10.17], [5.74, 8.79, 10.15], [6.63, 2.31, 4.67], [7.66, 1.22, 1.8], [3.04, 6.71, 2.46], [2.65, 10.61, 1.22], [5.53, 6.66, 0.8], [6.07, 4.79, 9.75], [0.04, 4.27, 9.75], [9.66, 4.67, 2.99]], "W": [[10.15, 6.41, 4.95], [8.02, 4.77, 5.1], [5.58, 7.93, 3.2], [4.91, 4.16, 1.33], [3.83, 6.12, 5.01], [10.45, 8.19, 10.63], [1.17, 10.44, 3.98], [2.7, 4.25, 6.51], [3.32, 10.39, 5.54], [1.71, 7.75, 4.45], [1.06, 1.88, 0.26], [4.53, 5.51, 7.89], [2.0, 3.29, 8.88], [2.01, 2.15, 4.75], [1.62, 4.88, 3.9], [6.72, 9.07, 7.22], [8.53, 2.6, 6.53], [4.62, 2.96, 8.98], [0.33, 7.55, 7.76], [8.25, 6.73, 2.62], [9.52, 9.02, 6.05], [1.49, 4.72, 1.16], [5.43, 10.36, 1.65], [1.24, 0.56, 8.06], [10.31, 4.89, 7.26], [8.51, 0.36, 7.93], [5.88, 0.97, 6.86], [5.96, 5.39, 3.48], [9.39, 3.11, 1.04], [5.97, 0.63, 9.6], [7.98, 9.86, 0.17], [4.08, 9.79, 7.97], [7.74, 9.64, 3.02], [6.69, 6.96, 8.73], [5.59, 3.68, 6.38], [9.02, 1.99, 3.81], [10.14, 0.14, 1.79], [3.73, 7.59, 9.39]]}}, "density": {"method": "The volume that VASP's r²SCAN gave after the learned potential's quench.", "known_error": "Against 31 measured amorphous metals it was 3% high on average, and its root-mean-square error in a change was 9%.", "g_per_cm3": 13.8}, "resistivity": {"method": "Calculated by the Kubo–Greenwood formula, in r²SCAN without spin, by our plane-wave PAW DFT code, at 500 eV on a shifted 3×3×3 mesh. The formula's delta function is broadened to a half-width of 0.1 eV at 1/e of its height. The conductivity is averaged over the axes. The structure is VASP's relaxed one, with no thermal motion, so the temperature enters only by the Fermi function. Spin–orbit coupling, localisation beyond the cell, and a real sample's impurities, voids and surfaces are left out.", "known_error": "It narrowly missed our bar on 93 measured amorphous metals with under 40% of Mn, Fe and Co. It was about 10% low on average, and the root-mean-square error of the logarithm was 26% (32% among films), against 53% for one constant. By a split made afterwards, the 71 that are based on transition metals give 21% against 28%, with 83% of clearly different pairs in the right order, where our bar is 85%. All ten that measure over 300 µΩ cm came out at 0.4 to 0.7 of that. Only one of the 93 held nitrogen, and none was a boride or phosphide of an early transition metal.", "at_300_k_microohm_cm": 141.0, "at_other_broadenings_microohm_cm": {"0.05 eV": 141.0, "0.2 eV": 143.0, "0.4 eV": 139.0}, "notes_on_the_results": {"cautions": ["Among the checked alloys that were calculated at 100 to 200 µΩ cm, one constant did as well as this method (22%), so a small difference from another such alloy may not be real."]}}, "density_of_states": {"method": "Our sums over the same levels, in r²SCAN without spin, by our plane-wave PAW DFT code, each broadened by exp(−x²/s²) with s = 0.15 eV, and counting both spins.", "known_error": "It wasn't checked against measurements. A measured Sommerfeld coefficient is larger than the bare one, by the electrons' coupling to vibrations and spins.", "at_the_fermi_level_per_ev_and_atom": 0.72}, "run_times": ["r²SCAN ground state and Kubo–Greenwood sums in our DFT code (100 atoms): 214 s on 16 vCPUs (AMD EPYC)."]}